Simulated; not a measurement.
{"series": "Wet etching of GeH₂(SiH₃)–SiH₃, with 6 further water molecules", "what_changes": "the etchant", "about": "These values are gathered from the members' own records, and the series may have further members that aren't given here. A pair of members is compared in the methods that have both. The methods disagree on it if two put it in opposite orders, each by more than any stated margin, and it's otherwise too close to tell if one is within that margin. Signs are counted likewise. A percentage is null where the mean size is within the margin. Agreement between methods doesn't show that they're right.", "quantities": [{"quantity": "the free-energy barrier at 25 °C, in kJ/mol, as the largest rise from the separate reactants, their complex or an intermediate", "methods_and_checks": ["Each cluster is a free molecule, whose name gives the bond that breaks after a dash, or as atoms 1 and 2 of its SMILES, and one step's rate isn't a film's etch rate. The functionals' values are def2-TZVPD single points by PySCF 2.15.1, in SMD water unless another continuum is named, on B3LYP-D4's structures, which a learned potential proposed, and with B3LYP-D4's vibrations. Any CCSD(T) is Psi4 1.11's DLPNO, with MP2's correction to the basis limit and ωB97M-V's solvation. The separate reactants are the cluster alone, and the etchant with its waters, each at 1 mol/L but for water, which is pure. Every method's barrier is along the path whose top is the lowest found by ωB97M-V, though it may start from a minimum beside that path, and every method's highest free energy is on that same path, which needn't be the lowest by the other methods. These calculations missed their check against measurements. ωB97M-V's barriers are 13 kJ/mol (17%) off on average for molecules in water, and order 49 of 53 clearly different pairs rightly, but its differences are about as far off as the measured ones are large. Against films' etch rates it's 27 kJ/mol (30%) off for Si, Ge and their compounds, and 44 (54%) too low for metals' oxides. It orders only 24 of 35 clear pairs of films rightly, and wrongly makes nitride faster than silica in dilute HF, and Ge slower than Si in H₂O₂.", {"for": ["OH⁻"], "about": "Water's own path also runs in such a bath, so a barrier above water's doesn't mean that this etchant slows the step."}, {"for": ["H₂O₂, as an oxidant", "HO₂⁻, as an oxidant"], "about": "In our oxidations by peroxides, ωB97M-V is on average 14 kJ/mol (about 12% of the barrier) above CCSD(T) at 100 highest saddles whose O–O is over 1.7 Å, by up to 49, but on average level with it at 292 shorter ones. So a barrier with a long O–O is probably too high, and its choice between two mechanisms with unlike O–O lengths is unreliable."}, {"for": ["H₂O₂, as an oxidant", "HO₂⁻, as an oxidant"], "about": "The products' complex is the lowest oxidised form that was found, which may lie further steps beyond the last saddle."}], "members": [{"member": "water", "note": "Direct. Its record lists a doubt.", "ωB97M-V": 191.1, "PBE0-D3(BJ)": 186.6, "r²SCAN-D4": 186.1, "LC-ωPBE-D3(BJ)": 199.1, "ωB97M-V in C-PCM": 204.5}, {"member": "OH⁻", "note": "Direct.", "ωB97M-V": 128.0, "PBE0-D3(BJ)": 126.5, "r²SCAN-D4": 131.5, "LC-ωPBE-D3(BJ)": 140.1, "ωB97M-V in C-PCM": 122.2}, {"member": "HF", "note": "Direct.", "ωB97M-V": 169.4, "PBE0-D3(BJ)": 170.9, "r²SCAN-D4": 165.3, "LC-ωPBE-D3(BJ)": 179.2, "ωB97M-V in C-PCM": 178.3}, {"member": "F⁻", "note": "Direct. Its record lists a doubt.", "ωB97M-V": 180.1, "PBE0-D3(BJ)": 182.4, "r²SCAN-D4": 183.5, "LC-ωPBE-D3(BJ)": 198.6, "ωB97M-V in C-PCM": 174.0}, {"member": "HF₂⁻", "note": "Direct.", "ωB97M-V": 161.5, "PBE0-D3(BJ)": 166.0, "r²SCAN-D4": 161.7, "LC-ωPBE-D3(BJ)": 171.1, "ωB97M-V in C-PCM": 168.4}, {"member": "H₂O₂, as an oxidant", "note": "Oxidation in several steps. Its record lists a doubt.", "ωB97M-V": 124.8, "LC-ωPBE-D3(BJ)": 149.9, "ωB97M-V in C-PCM": 137.8}, {"member": "HO₂⁻, as an oxidant", "note": "Oxidation in several steps.", "ωB97M-V": 64.6, "PBE0-D3(BJ)": 52.5, "r²SCAN-D4": 42.8, "LC-ωPBE-D3(BJ)": 93.7, "ωB97M-V in C-PCM": 50.8}]}, {"quantity": "the path's highest free energy above the separate reactants at 25 °C, in kJ/mol", "methods_and_checks": ["Each cluster is a free molecule, whose name gives the bond that breaks after a dash, or as atoms 1 and 2 of its SMILES, and one step's rate isn't a film's etch rate. The functionals' values are def2-TZVPD single points by PySCF 2.15.1, in SMD water unless another continuum is named, on B3LYP-D4's structures, which a learned potential proposed, and with B3LYP-D4's vibrations. Any CCSD(T) is Psi4 1.11's DLPNO, with MP2's correction to the basis limit and ωB97M-V's solvation. The separate reactants are the cluster alone, and the etchant with its waters, each at 1 mol/L but for water, which is pure. Every method's barrier is along the path whose top is the lowest found by ωB97M-V, though it may start from a minimum beside that path, and every method's highest free energy is on that same path, which needn't be the lowest by the other methods. These calculations missed their check against measurements. ωB97M-V's barriers are 13 kJ/mol (17%) off on average for molecules in water, and order 49 of 53 clearly different pairs rightly, but its differences are about as far off as the measured ones are large. Against films' etch rates it's 27 kJ/mol (30%) off for Si, Ge and their compounds, and 44 (54%) too low for metals' oxides. It orders only 24 of 35 clear pairs of films rightly, and wrongly makes nitride faster than silica in dilute HF, and Ge slower than Si in H₂O₂.", {"for": ["OH⁻"], "about": "Water's own path also runs in such a bath, so a barrier above water's doesn't mean that this etchant slows the step."}, {"for": ["H₂O₂, as an oxidant", "HO₂⁻, as an oxidant"], "about": "In our oxidations by peroxides, ωB97M-V is on average 14 kJ/mol (about 12% of the barrier) above CCSD(T) at 100 highest saddles whose O–O is over 1.7 Å, by up to 49, but on average level with it at 292 shorter ones. So a barrier with a long O–O is probably too high, and its choice between two mechanisms with unlike O–O lengths is unreliable."}, {"for": ["H₂O₂, as an oxidant", "HO₂⁻, as an oxidant"], "about": "The products' complex is the lowest oxidised form that was found, which may lie further steps beyond the last saddle."}], "members": [{"member": "water", "ωB97M-V": 191.1, "PBE0-D3(BJ)": 186.6, "r²SCAN-D4": 186.1, "LC-ωPBE-D3(BJ)": 199.1, "ωB97M-V in C-PCM": 204.5}, {"member": "OH⁻", "ωB97M-V": 128.0, "PBE0-D3(BJ)": 126.5, "r²SCAN-D4": 131.5, "LC-ωPBE-D3(BJ)": 140.1, "ωB97M-V in C-PCM": 122.2}, {"member": "HF", "ωB97M-V": 169.4, "PBE0-D3(BJ)": 170.9, "r²SCAN-D4": 165.3, "LC-ωPBE-D3(BJ)": 179.2, "ωB97M-V in C-PCM": 178.3}, {"member": "F⁻", "ωB97M-V": 180.1, "PBE0-D3(BJ)": 182.4, "r²SCAN-D4": 183.5, "LC-ωPBE-D3(BJ)": 198.6, "ωB97M-V in C-PCM": 174.0}, {"member": "HF₂⁻", "ωB97M-V": 161.5, "PBE0-D3(BJ)": 166.0, "r²SCAN-D4": 161.7, "LC-ωPBE-D3(BJ)": 171.1, "ωB97M-V in C-PCM": 168.4}, {"member": "H₂O₂, as an oxidant", "ωB97M-V": 124.8, "LC-ωPBE-D3(BJ)": 149.9, "ωB97M-V in C-PCM": 137.8}, {"member": "HO₂⁻, as an oxidant", "ωB97M-V": 64.6, "PBE0-D3(BJ)": 52.5, "r²SCAN-D4": 42.8, "LC-ωPBE-D3(BJ)": 93.7, "ωB97M-V in C-PCM": 50.8}]}, {"quantity": "the free energy of the whole reaction with the neutral reagent, between separate molecules with no explicit water at 25 °C, in kJ/mol", "methods_and_checks": ["Each cluster is a free molecule, whose name gives the bond that breaks after a dash, or as atoms 1 and 2 of its SMILES, and one step's rate isn't a film's etch rate. The functionals' values are def2-TZVPD single points by PySCF 2.15.1, in SMD water unless another continuum is named, on B3LYP-D4's structures, which a learned potential proposed, and with B3LYP-D4's vibrations. Any CCSD(T) is Psi4 1.11's DLPNO, with MP2's correction to the basis limit and ωB97M-V's solvation. The separate reactants are the cluster alone, and the etchant with its waters, each at 1 mol/L but for water, which is pure.", "Against eight measured equilibria, ωB97M-V's net reactions are 28 kJ/mol (109%) too favourable for the four in which HF replaces a borate's OH, and 6 (47%) off on average for the rest.", {"for": ["HF"], "about": "Against the NBS tables (Wagman et al., J. Phys. Chem. Ref. Data 11, Suppl. 2, 1982), ωB97M-V in SMD hydrates a lone HF 14 kJ/mol (43%) too weakly, and a water 4 kJ/mol (16%) too strongly, which by itself makes the side with HF too high."}], "members": [{"member": "water", "ωB97M-V": -3.8, "PBE0-D3(BJ)": 12.1, "r²SCAN-D4": 2.0, "LC-ωPBE-D3(BJ)": 5.4, "CCSD(T)": 4.0, "ωB97M-V in C-PCM": -3.7}, {"member": "HF", "ωB97M-V": -35.2, "PBE0-D3(BJ)": -17.0, "r²SCAN-D4": -30.0, "LC-ωPBE-D3(BJ)": -25.3, "CCSD(T)": -23.0, "ωB97M-V in C-PCM": -32.1}, {"member": "H₂O₂, as an oxidant", "ωB97M-V": -418.4, "PBE0-D3(BJ)": -397.1, "r²SCAN-D4": -407.7, "LC-ωPBE-D3(BJ)": -411.7, "CCSD(T)": -424.4, "ωB97M-V in C-PCM": -416.4}], "agreement": {"margin": 4.0, "all methods": {"on_each_member's_sign": {"agree": 2, "disagree": 0, "too_close_to_tell": 1}, "on_each_pair's_order": {"agree": 3, "disagree": 0}}, "PBE0-D3(BJ) against ωB97M-V": {"on_each_member's_sign": {"agree": 2, "disagree": 0, "too_close_to_tell": 1}, "on_each_pair's_order": {"agree": 3, "disagree": 0}, "mean_difference": 18.5, "mean_absolute_difference_as_percent_of_the_mean_size": 12.1, "mean_absolute_difference_in_changes_between_members_as_percent_of_their_mean_size": 1.3}, "r²SCAN-D4 against ωB97M-V": {"on_each_member's_sign": {"agree": 2, "disagree": 0, "too_close_to_tell": 1}, "on_each_pair's_order": {"agree": 3, "disagree": 0}, "mean_difference": 7.23, "mean_absolute_difference_as_percent_of_the_mean_size": 4.7, "mean_absolute_difference_in_changes_between_members_as_percent_of_their_mean_size": 1.3}, "LC-ωPBE-D3(BJ) against ωB97M-V": {"on_each_member's_sign": {"agree": 2, "disagree": 0, "too_close_to_tell": 1}, "on_each_pair's_order": {"agree": 3, "disagree": 0}, "mean_difference": 8.6, "mean_absolute_difference_as_percent_of_the_mean_size": 5.6, "mean_absolute_difference_in_changes_between_members_as_percent_of_their_mean_size": 0.8}, "CCSD(T) against ωB97M-V": {"on_each_member's_sign": {"agree": 2, "disagree": 0, "too_close_to_tell": 1}, "on_each_pair's_order": {"agree": 3, "disagree": 0}, "mean_difference": 4.67, "mean_absolute_difference_as_percent_of_the_mean_size": 5.7, "mean_absolute_difference_in_changes_between_members_as_percent_of_their_mean_size": 4.4}, "ωB97M-V in C-PCM against ωB97M-V": {"on_each_member's_sign": {"agree": 2, "disagree": 0, "too_close_to_tell": 1}, "on_each_pair's_order": {"agree": 3, "disagree": 0}, "mean_difference": 1.73, "mean_absolute_difference_as_percent_of_the_mean_size": 1.1, "mean_absolute_difference_in_changes_between_members_as_percent_of_their_mean_size": 0.7}}}]}